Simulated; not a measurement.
{"formula": "Li2Tl2US4", "space_group": "C2/m", "property": "effective masses", "method": {"name": "r²SCAN without spin–orbit coupling or phonons, as the bare bands' conductivity masses, averaged over each edge's carriers at 300 K", "program": "The DFT code and BoltzTraP2 26.3.1", "known_error": "We have no test on magnets or on f bands, whose masses depend strongly on the functional."}, "notes": ["A carrier's mass is the harmonic mean over directions.", "The distance to the next band is the least at one k-point, among the states within 0.1 eV of the edge.", "A density-of-states mass is that of one band with both spins which would hold as many carriers.", "The moments are held in their order, which a real crystal may have lost at 300 K. Another order, even of nearly the same energy, can halve or double a heavy mass.", "Values are capped at 50 mₑ. A heavier mass is only rough, and the interpolation's noise can make it far too light.", "In reality an actinide's 5f bands are much changed by spin–orbit coupling and by correlation, which are left out, so the figures for any edge that is made of them are only a rough guide.", "Coordinates of k are in the reciprocal axes of the conventional cell.", "The remaining notes are on the crystal's structure and ground state.", "A partly filled 5f shell has several states in r²SCAN, and a calculation can end in one that is up to 0.1 eV per atom above the lowest, with another gap and another ranking of the magnetic orders.", "The ground state's moments on uranium are the spins alone, without the orbital moments that spin–orbit coupling brings. The real moments on uranium, and their order, may be quite different, or they may vanish.", "r²SCAN puts the filled 5f levels of uranium too high and the empty ones too low, so the real gap may be much wider than r²SCAN's.", "With spin–orbit coupling a gap in r²SCAN is usually too narrow, so it needn't be nearer the real one than the gap without.", "r²SCAN can choose the wrong magnetic order, or give one to a crystal that really has none."], "caution": "Some of these results are doubtful; see the notes after them.", "structure": {"cell": {"a": 14.797, "b": 4.116, "c": 7.437, "beta": 110.52}, "sites": [["Li", "4i", 0.3173, 0, 0.0127], ["Tl", "4i", 0.1384, 0, 0.5605], ["U", "2a", 0, 0, 0], ["S", "4i", 0.1946, 0, 0.1665], ["S", "4i", 0.4836, 0, 0.2294]], "relaxed_in": "r²SCAN", "starting_structure": "a calculated one from the Alexandria database"}, "values": {"electron_mass_mₑ": 2.6, "electron_masses_by_direction_mₑ": {"along b": 1.6, "at 22° from [101]": 2.2, "at 16° from [10−1]": 13}, "electron_density_of_states_mass_mₑ": 4.0, "effective_density_of_conduction_states_at_300_K_per_cm3": 2e+20, "conduction_bottom_at": "near k = (0.01, 0.39, −0.48)", "distance_to_the_next_conduction_band_of_its_spin_eV": 0.13, "distance_to_the_conduction_bottom_of_the_other_spin_eV": 0.74, "hole_mass_mₑ": 1.6, "hole_masses_by_direction_mₑ": {"along b": 0.58, "at 5° from c": 7.3, "at 5° from the normal to the bc plane": "over 50"}, "hole_density_of_states_mass_mₑ": 2.3, "effective_density_of_valence_states_at_300_K_per_cm3": 8.7e+19, "valence_top_at": "zone-boundary point k = (0, 0, 0.5)", "distance_to_the_next_valence_band_of_its_spin_eV": 0.44, "distance_to_the_valence_top_of_the_other_spin_eV": 1.29}, "ground_state": {"method": "r²SCAN", "program": "dft", "energy_above_hull_meV_per_atom": 27, "magnetic_order": "ferromagnetic"}, "notes_on_the_results": {"notes": ["Spin–orbit coupling, which is left out, takes much of r²SCAN's gap, so the real masses may be far from these, and even several times lighter.", "Holes, whose edge lies at the zone-boundary point k = (0, 0, 0.5): 0.58 mₑ along b, 7.28 at 5° from c and 74 at 5° from the normal to the bc plane, with a harmonic mean of 1.61. Their density-of-states mass, that of one band with both spins which would hold as many carriers as all their valleys do, is 2.30 mₑ. At the edge's own wavevector, the next band of its spin lies 0.72 eV lower. Among the states within 0.1 eV of the edge, that vertical distance falls to about 0.44 eV. The other spin's edge lies about 1.29 eV lower.", "HSE06 puts the valence top at zone-boundary point k = (1, 0, 0), so the holes' masses may differ from these.", "The gap of these bands, 0.36 eV, is well under HSE06's, 2.29, so their edges may be other states than the real ones, or have other shapes."]}, "run_times": {"this_property": ["r²SCAN single point with band energies, 6 runs (9 atoms, 480 k-points, spin-polarised): from 35 s (bands at 1 k-point) to 64 s (bands at 320 k-points) on 16 vCPUs, summing to 4.4 min.", "BoltzTraP2, band interpolation and Boltzmann transport (9 atoms, 4 bands, 593 irreducible k-points): 8 s on 4 vCPUs (AMD EPYC).", "Together these used 71 vCPU-minutes."]}}